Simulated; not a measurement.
{"formula": "BiCu2RuO6", "space_group": "C2/c", "property": "orbital make-up of the electronic states", "method": {"name": "r²SCAN+U (U = 3 eV on Cu), with Löwdin's projections of the states", "program": "our DFT code", "known_error": "In our tests on eleven compounds of Cr to Ni, VASP's U, which acts on other orbitals than our DFT code's, gave the d states 1 to 9 points more of the valence edge, in one made the lowest empty state another band's, and moved the d states' centre up by up to 0.4 eV and the anion's p down by up to 0.6 in the five where those were compared, while another choice of orbitals often changes a share by 10 to 60% of itself."}, "notes": ["Our DFT code projects the states on free atoms' orbitals, made orthogonal by Löwdin's method, and our own script averages over energy, so counts and shares are approximate.", "A shell's centre is the mean energy of the middle 80% of its filled states, over all its element's atoms, and its marks are the means around their 10% and 90% points. Its count includes its share of the bonds, so a formally empty shell has one too.", "What a shell has below the lowest energy that is counted, as in the 2s bands of N, O and F, is left out, so its count can be short.", "Energies are from the valence-band top, and states are counted down to −12 eV, or −17 for Bi 6s. A shell may have gaps between its marks, so its centre is a mean and needn't be a level. Weight in a distant band can pull a mark far out, and the centre too.", "The U lowers the filled states of the shell that it acts on and raises the empty ones, so these figures depend on its size.", "The shares of the highest filled and the lowest empty state are means over any states that are degenerate with them. Those within 0.3 eV can differ, since a flatter band nearby can outweigh that state.", "The rest of the states lies in shells that aren't named, such as most elements' outer s, or in no orbital, as between the atoms. Most metals' empty p shells aren't projected on, so their neighbours' counts and shares take in part of that weight.", "These states are calculated without spin–orbit coupling, which would split Bi 6p.", "The remaining notes are on the crystal's structure and ground state.", "The magnetic orders were compared without spin–orbit coupling, which is strong on Ru, and can change which is lowest.", "r²SCAN+U can choose the wrong magnetic order, or give one to a crystal that really has none.", "Where Cu is beyond divalent, the gap and the moments can be false: r²SCAN with a U gave both to LaCuO₃, whose films are paramagnetic metals (Wang et al., arXiv:2504.07369, 2025)."], "caution": "The crystal's structure or ground state is in some doubt; see the notes after the results.", "structure": {"cell": {"a": 8.789, "b": 10.65, "c": 5.486, "beta": 91.93}, "sites": [["Bi", "4e", 0, 0.1438, 0.25], ["Cu", "8f", 0.1969, 0.4104, 0.3058], ["Ru", "4e", 0, 0.6881, 0.25], ["O", "8f", 0.1085, 0.2943, 0.0677], ["O", "8f", 0.1251, 0.1808, 0.6072], ["O", "8f", 0.1434, 0.4365, 0.6522]], "relaxed_in": "r²SCAN+U (U = 3 eV on Cu)", "starting_structure": "a calculated one from the Alexandria database"}, "values": {"filled_shells": {"Bi 6s": {"electrons_per_atom": 1.6, "centre_eV": -9.25, "lower_mark_eV": -10.3, "upper_mark_eV": -2.8}, "Bi 6p": {"electrons_per_atom": 1.5, "centre_eV": -4.0, "lower_mark_eV": -6.6, "upper_mark_eV": -1.4}, "Cu 3d": {"electrons_per_atom": 9.2, "centre_eV": -3.86, "lower_mark_eV": -6.0, "upper_mark_eV": -1.7}, "Ru 4d": {"electrons_per_atom": 5.5, "centre_eV": -4.44, "lower_mark_eV": -6.8, "upper_mark_eV": -0.8}, "O 2p": {"electrons_per_atom": 5.0, "centre_eV": -3.58, "lower_mark_eV": -6.5, "upper_mark_eV": -1.1}}, "shares_within_0.3_eV_of_the_valence_band_top_percent": {"O 2p": 57, "Ru 4d": 26, "Cu 3d": 12, "Bi 6p": 2, "the rest": 3}, "shares_within_0.3_eV_of_the_conduction_band_bottom_percent": {"Ru 4d": 40, "Cu 3d": 26, "O 2p": 22, "Bi 6p": 4, "the rest": 7}, "shares_of_the_highest_filled_state_percent": {"O 2p": 61, "Ru 4d": 33, "Cu 3d": 2, "Bi 6p": 1, "the rest": 2}, "shares_of_the_lowest_empty_state_percent": {"Ru 4d": 67, "O 2p": 18, "Bi 6p": 7, "Bi 6s": 1, "Cu 3d": 1, "the rest": 7}, "other_spins_edge_below_the_valence_band_top_eV": 0.55, "other_spins_edge_above_the_conduction_band_bottom_eV": 0.0, "top_and_bottom_have_opposite_spins": true}, "ground_state": {"method": "r²SCAN+U", "program": "our DFT code", "energy_above_hull_meV_per_atom": 127, "magnetic_order": "ferrimagnetic"}, "notes_on_the_results": {"notes": ["The remaining notes are on the crystal's structure and ground state.", "The crystal's relaxation moved far from the starting structure.", "The electrons with a U may settle in several states, and this is the lowest that a search found in this cell.", "The crystal has moments on Ru, which has no U, and in our tests on such compounds the gap in r²SCAN+U was typically a third of HSE06's."]}, "run_times": {"this_property": ["Our DFT code, r²SCAN+U single point with density of states (20 atoms, 150 k-points, 640-point k-mesh for the density of states, spin-polarised): 2.3 min on 16 vCPUs (AMD EPYC)."]}}